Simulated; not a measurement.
{"formula": "K2AgIn3Se6", "space_group": "C2/c", "property": "relaxed structure and ground state", "method": {"name": "HSEsol", "program": "dft", "in_general": "The crystal is relaxed with density functional theory in a plane-wave PAW code, using HSEsol, a hybrid of PBEsol with a quarter of exact exchange at short range, with spin. DFT starts from a learned potential's guess (PET-MAD or PET-OMat) where that lies near the starting structure, and from the starting structure too where the guess goes far. A few collinear magnetic orders are tried wherever a moment survives, and the relaxation keeps the starting symmetry unless such an order lowers it. All this is at 0 K, for perfectly ordered crystals, without zero-point energy, spin–orbit coupling, a Hubbard U or long-range dispersion forces. Here r²SCAN relaxes each crystal first and searches its magnetic orders. HSEsol then relaxes it again on a coarser k-mesh, and its energy is corrected to the usual mesh by the change that r²SCAN shows between the two. In HSE06, where we tested it, that leaves an error of about 2 meV per atom in an insulator, and up to 20 in a metal. Where both functionals give a crystal no moments and a gap of over 0.15 eV, and r²SCAN shows that the coarser mesh displaces its structure, that is corrected in the same way.", "caveats": ["HSEsol keeps HSE06's screening length, which HSE06's authors chose partly by its agreement with 13 solids' measured band gaps, and this crystal may have been among them."]}, "values": {"volume_Å3_per_atom": 29.76, "density_g_per_cm3": 4.67, "formation_energy_eV_per_atom": -0.878, "band_gap_eV": 2.05, "least_direct_gap_eV": 2.05, "magnetic_order": "none"}, "structure": {"cell": {"a": 11.684, "b": 11.666, "c": 21.176, "beta": 98.19}, "sites": [["K", "8f", 0.0688, 0.1769, 0.0836], ["K", "8f", 0.1539, 0.4513, 0.4164], ["Ag", "4e", 0, 0.0641, 0.25], ["Ag", "4e", 0, 0.5657, 0.25], ["In", "8f", 0.0354, 0.1846, 0.8891], ["In", "8f", 0.2135, 0.4362, 0.6117], ["In", "8f", 0.246, 0.1857, 0.75], ["Se", "8f", 0.0449, 0.3362, 0.5397], ["Se", "8f", 0.1014, 0.4266, 0.1752], ["Se", "8f", 0.1167, 0.054, 0.6743], ["Se", "8f", 0.1412, 0.2015, 0.3252], ["Se", "8f", 0.1544, 0.0344, 0.9605], ["Se", "8f", 0.155, 0.3159, 0.8261]], "relaxed_in": "HSEsol", "starting_structure": "a calculated one from the Materials Project", "before_relaxation": {"space_group": "C2/c", "cell": {"a": 11.748, "b": 11.724, "c": 21.384, "beta": 98.1}, "sites": [["K", "8f", 0.0699, 0.1773, 0.0831], ["K", "8f", 0.1549, 0.4498, 0.4168], ["Ag", "4e", 0, 0.0625, 0.25], ["Ag", "4e", 0, 0.5653, 0.25], ["In", "8f", 0.0351, 0.1862, 0.8886], ["In", "8f", 0.2146, 0.4369, 0.6117], ["In", "8f", 0.2471, 0.186, 0.75], ["Se", "8f", 0.0483, 0.334, 0.5393], ["Se", "8f", 0.1006, 0.4261, 0.1748], ["Se", "8f", 0.1171, 0.0544, 0.6744], ["Se", "8f", 0.1397, 0.201, 0.3254], ["Se", "8f", 0.1564, 0.0385, 0.9609], ["Se", "8f", 0.1556, 0.3175, 0.8257]]}}, "notes_on_the_results": {"notes": ["Relaxed K₂AgIn₃Se₆: space group C2/c, 48 atoms in the primitive cell, 29.76 Å³ per atom, 4.67 g/cm³", "Neighbours: K1 and K2 have 7 Se at 3.31 to 3.61 Å. Ag1 and Ag2 have 4 Se at 2.64 to 2.66 Å [AgSe₄ tetrahedron, angles 105 to 117°]. In1, In2 and In3 have 4 Se at 2.55 to 2.59 Å [InSe₄ tetrahedron, angles 99 to 119°]. Se1 and Se5 have 2 In at 2.59 Å (106° apart) and 3 K at 3.32 to 3.61 Å. Se2, Se3, Se4 and Se6 have 2 In at 2.55 to 2.57 Å, 1 Ag at 2.64 to 2.66 Å and 2 K at 3.31 to 3.51 Å. The shortest K–Ag distance is 3.95 Å.", "Formation energy: −0.878 eV per atom, from bcc K (space group Im-3m), fcc Ag (space group Fm-3m), tetragonal In (space group I4/mmm) and trigonal Se (space group P3_121).", "Magnetism: no moments.", "r²SCAN had relaxed the crystal to 30.67 Å³ per atom.", "Band gap (HSEsol): 2.05 eV, direct, at Γ. On this structure r²SCAN's gap is 1.68 eV, and direct."]}, "run_times": {"this_calculation": ["The learned potential PET-MAD, first guess at the structure, which DFT may not use (48 atoms): 10 s on 4 vCPUs (AMD EPYC).", "r²SCAN single point, 3 runs (48 atoms): from 24 s to 2.7 min (both of those: 36 k-points) on 16 vCPUs, summing to 4.2 min.", "r²SCAN single point (48 atoms, 4 k-points): 24 s on 4 vCPUs (AMD EPYC).", "r²SCAN relaxation (48 atoms, 9 k-points, 5 steps): 18 s on 16 vCPUs (AMD EPYC).", "HSEsol relaxation (48 atoms, 4 k-points, 6 steps): 29 min on 32 vCPUs (AMD EPYC).", "r²SCAN single point with band energies, 2 runs (48 atoms, 9 k-points): 74 s (bands at 5 k-points) and 3.8 min (bands at 40 k-points) on 16 vCPUs (Intel Xeon).", "HSEsol single point (48 atoms, 4 k-points): 4.7 min on 32 vCPUs (AMD EPYC).", "Together these used 20 vCPU-hours."]}}